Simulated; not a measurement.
{"formula": "Sr2Ag3Ga5", "space_group": "Ibam", "property": "electric field gradients and quadrupole couplings", "method": {"name": "r²SCAN", "program": "dft", "known_error": "In our tests on 74 crystals, 83 quadrupole couplings of various elements lay typically 10% from the measured ones, and within 25% four times in five, though small ones can be far off."}, "notes": ["The gradients are for atoms at rest. Vzz is the tensor's principal value of largest size. A coupling is the size of eQVzz/h, for the isotope's tabulated quadrupole moment Q (Stone, IAEA, INDC(NDS)-0833, 2021). A site's number counts its element's sites in the structure's order."], "caution": "Some of these results are doubtful; see the notes after them.", "values": {"sites": {"Sr": {"Vzz_1e21_V_per_m2": 2.12, "asymmetry": 0.23, "isotope": "87Sr", "quadrupole_coupling_size_MHz": 15.6, "highest_NQR_line_MHz": 2.59}, "Ag1": {"Vzz_1e21_V_per_m2": 2.1, "asymmetry": 0.98}, "Ag2": {"Vzz_1e21_V_per_m2": -1.74, "asymmetry": 0.97}, "Ga1": {"Vzz_1e21_V_per_m2": -2.79, "asymmetry": 0.04, "Vzz_axis": "along a", "isotope": "69Ga", "quadrupole_coupling_size_MHz": 11.5, "highest_NQR_line_MHz": 5.77}, "Ga2": {"Vzz_1e21_V_per_m2": -5.19, "asymmetry": 0.14, "Vzz_axis": "at 48° to its shortest bond (to Ga)", "isotope": "69Ga", "quadrupole_coupling_size_MHz": 21.5, "highest_NQR_line_MHz": 10.8}, "Ga3": {"Vzz_1e21_V_per_m2": -1.1, "asymmetry": 0.53, "Vzz_axis": "at 38° to its shortest bond (to Ga)", "isotope": "69Ga", "quadrupole_coupling_size_MHz": 4.55, "highest_NQR_line_MHz": 2.38}}}, "structure": {"cell": {"a": 10.973, "b": 12.568, "c": 6.247}, "sites": [["Sr", "8j", 0.2452, 0.3747, 0], ["Ag", "4a", 0, 0, 0.25], ["Ag", "8j", 0.1264, 0.6287, 0], ["Ga", "4b", 0.5, 0, 0.25], ["Ga", "8g", 0, 0.2399, 0.25], ["Ga", "8j", 0.1362, 0.1253, 0]], "relaxed_in": "r²SCAN", "starting_structure": "a calculated one from the Alexandria database"}, "ground_state": {"method": "r²SCAN", "program": "dft", "energy_above_hull_meV_per_atom": 27, "magnetic_order": "none"}, "notes_on_the_results": {"notes": ["At Ga3, a coarser mesh of k-points changes the gradient by 14%.", "By Löwdin's projections, Ga1's p orbital along the axis of Vzz holds 0.85 electrons, and the two across it 0.73 each on average; Ga2's p orbital along the axis of Vzz holds 0.82 electrons, and the two across it 0.70 each on average; Ga3's p orbital along the axis of Vzz holds 0.80 electrons, and the two across it 0.80 each on average. These counts move charge from anions to cations, so they compare only between sites with like neighbours, and to about 0.03 electron. In our tests an imbalance of under 0.2 electron followed the gradient poorly.", "At Sr, Ag1 and Ag2, a coarser mesh of k-points may change the gradient by up to a quarter, or by 0.04 × 10²¹ V/m² where it is small.", "Where the asymmetry is near 1, Vzz's sign and axis say little."]}, "run_times": {"this_property": ["r²SCAN single point with electric field gradients, 2 runs (20 atoms): 51 s (256 k-points) and 53 s (500 k-points) on 16 vCPUs (Intel Xeon).", "r²SCAN single point (20 atoms, 256 k-points): 42 s on 16 vCPUs (AMD EPYC).", "Together these used 39 vCPU-minutes."]}}